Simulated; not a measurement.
{"formula": "SrGeN2", "space_group": "I-42d", "property": "refractive index and optical absorption", "method": {"name": "r²SCAN by independent particles, moved to HSE06's gap, without excitons, local fields, phonons or spin–orbit coupling", "program": "dft", "known_error": "In our tests on 54 crystals with direct gaps over 1.2 eV, it missed the refractive index measured below the gap by 3% on average, while Abbe numbers were about a quarter too high, and absorption near the edge was often only half the measured."}, "notes": ["The onsets share the error of HSE06's gap. In our tests on 150 semiconductors to which it gave 1 to 4 eV, HSE06 missed the measured gap by 0.3 eV on average, and was up to about 1 eV too narrow in ionic ones.", "The remaining notes are on the crystal's structure and ground state.", "The gap in r²SCAN is typically 20 to 30% too narrow, by our tests."], "values": {"refractive_index_at_long_wavelengths": 2.23, "electronic_permittivity": 4.98, "refractive_index_at_589_nm": 2.3, "refractive_index_at_589_nm_by_polarisation": {"across c": 2.34, "along c": 2.22}, "birefringence_at_long_wavelengths": 0.11, "birefringence_at_589_nm": 0.115, "abbe_number": 25, "onset_of_direct_absorption_at_1_per_μm_eV": 3.99, "onset_above_band_gap_eV": 0.08, "onset_of_direct_absorption_at_10_per_μm_eV": 5.02, "direct_absorption_at_589_nm_per_μm": 0, "efficiency_of_an_ideal_solar_cell_0.5_μm_thick_by_direct_absorption_percent": 0.0}, "structure": {"cell": {"a": 5.646, "c": 7.19}, "sites": [["Sr", "4a", 0, 0, 0], ["Ge", "4b", 0, 0, 0.5], ["N", "8d", 0.3499, 0.25, 0.125]], "relaxed_in": "r²SCAN", "starting_structure": "a calculated one from the Open Quantum Materials Database"}, "ground_state": {"method": "r²SCAN", "program": "dft", "energy_above_hull_meV_per_atom": 23, "magnetic_order": "none"}, "notes_on_the_results": {"notes": ["Every transition is moved up by 0.68 eV, which makes the least direct gap 3.91 eV, as in HSE06. That is also its band gap.", "The transition across r²SCAN's least direct gap, at Γ, is allowed: its Kane energy 2|p|²/m is 2.97 eV, as a mean over polarisations (0.00 across c and 8.9 along c).", "Some polarisation reaches 1 per μm at 3.92 eV, and at 4.38 eV all of them do, a spread of 0.45 eV. By axis, it is first reached at 4.38 eV across c and 3.92 eV along c.", "Up to 11 eV, the mean ε₂, smoothed by 0.1 eV, has peaks of 7.9 at 6.3 eV and 6.4 at 8.8 eV.", "The remaining notes are on the crystal's structure and ground state.", "The crystal lies 23 meV per atom above another structure of this formula, one from Alexandria in space group C2/c."]}, "run_times": {"this_property": ["HSE06 single point with band energies (8 atoms, 75 k-points, bands at 3 k-points): 12 s on 16 vCPUs (AMD EPYC).", "r²SCAN single point with independent-particle optics (8 atoms, 144 k-points, 72-point k-mesh for the optics, 70 bands, k·p interpolation between the k-points): 24 s on 4 vCPUs (Intel Xeon).", "r²SCAN single point with independent-particle optics (8 atoms, 144 k-points, 1 k-point for the optics, 24 empty bands): 9 s on 4 vCPUs (AMD EPYC).", "Together these used 5.4 vCPU-minutes."]}}